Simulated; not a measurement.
{"series": "The Al vacancy on Al3Nb (D022)", "what_changes": "the face", "about": "These values are gathered from the members' own records, and the series may have further members that aren't given here. A pair of members is compared in the methods that have both. The methods disagree on it if two put it in opposite orders, each by more than any stated margin, and it's otherwise too close to tell if one is within that margin. Signs are counted likewise. A percentage is null where the mean size is within the margin. Agreement between methods doesn't show that they're right.", "quantities": [{"quantity": "its migration barrier in the easiest direction, in eV", "methods_and_checks": ["Plane-wave DFT, on the structures of each member's meta-GGA, which began from a learned potential's search. PBEsol and RPBE are single points. A migration barrier is the highest saddle of the lowest route found on which the defect advances without end, over the lowest form that has the same atoms, which needn't lie on that route. The faces are bare and relaxed, and are ideal cuts unless a note says otherwise. A plane's energy here is the mean of an ideal cut's two sides, so a single face of another plane can be lower. This method missed its lab check. The main method differed from 11 measured barriers of a metal's own adatom, on faces of Al, Cu, Ir, Rh and W, by 22% on average (9 too high), and gave no value for 1 more. Our limit for passing is 20%. Vacancies, formation energies and compounds' faces are unchecked."], "members": [{"member": "(001)", "note": "Its cell has 80 sites. In r²SCAN the Al adatom on (001) forms for under 0.15 eV, so in equilibrium this face wouldn't stay as it was cut. In r²SCAN the Al vacancy on (001) forms for under 0.15 eV, so in equilibrium this face wouldn't stay as it was cut.", "r²SCAN": 0.42, "PBEsol": 0.39, "RPBE": 0.4}, {"member": "(101)"}, {"member": "(103)"}, {"member": "(110)", "note": "Its cell has 64 sites.", "r²SCAN": 0.8, "PBEsol": 0.7, "RPBE": 0.69}, {"member": "(112)", "note": "Its cell has 80 sites. In r²SCAN the Al vacancy on (112) rests at 0 K as Nb vacancy and Nb on Al's site, which is 0.46 eV lower, and its barrier counts from there. From the route's own lowest form its barrier is 0.83 eV in r²SCAN.", "r²SCAN": 1.29, "PBEsol": 1.29, "RPBE": 1.22}]}, {"quantity": "its activation energy in the easiest direction, with its effective formation from the bulk at the exact composition, in eV", "methods_and_checks": ["Plane-wave DFT, on the structures of each member's meta-GGA, which began from a learned potential's search. PBEsol and RPBE are single points. A migration barrier is the highest saddle of the lowest route found on which the defect advances without end, over the lowest form that has the same atoms, which needn't lie on that route. The faces are bare and relaxed, and are ideal cuts unless a note says otherwise. A plane's energy here is the mean of an ideal cut's two sides, so a single face of another plane can be lower. This method missed its lab check. The main method differed from 11 measured barriers of a metal's own adatom, on faces of Al, Cu, Ir, Rh and W, by 22% on average (9 too high), and gave no value for 1 more. Our limit for passing is 20%. Vacancies, formation energies and compounds' faces are unchecked."], "members": [{"member": "(103)"}, {"member": "(110)", "note": "Its cell has 64 sites.", "r²SCAN": 2.23, "PBEsol": 2.05, "RPBE": 1.96}, {"member": "(112)", "note": "Its cell has 80 sites. In r²SCAN the Al vacancy on (112) rests at 0 K as Nb vacancy and Nb on Al's site, which is 0.46 eV lower, and its barrier counts from there. From the route's own lowest form its barrier is 0.83 eV in r²SCAN.", "r²SCAN": 2.81, "PBEsol": 2.75, "RPBE": 2.56}]}]}